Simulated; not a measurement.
{"formula": "Ni5Pt2Sb", "space_group": "Fmmm", "property": "plasma frequency and Fermi velocity", "method": {"name": "r²SCAN", "program": "The DFT code and BoltzTraP2 26.3.1", "known_error": "In our tests on 28 metals, its plasma frequencies missed the measured ones by 13% in the median and were mostly too high, most of all in the magnets Fe and FeSn, at 1.7 and 2.6 times the measured."}, "notes": ["BoltzTraP2 interpolated the bands from 779 irreducible k-points. The sums over the Fermi surface are at 300 K, without spin–orbit coupling. The plasma frequency is Drude's, unscreened. All electrons are taken to have one mean free path λ, which isn't calculated. Correlations that make electrons heavier are left out.", "These are the figures of the magnetic order that is given, and can change much with that order.", "The remaining notes are on the crystal's structure and ground state.", "r²SCAN can give a metal moments that are too large, or that the real one lacks, and can choose the wrong order."], "caution": "The crystal's structure or ground state is in some doubt; see the notes after the results.", "structure": {"cell": {"a": 5.296, "b": 7.236, "c": 10.776}, "sites": [["Ni", "4a", 0, 0, 0], ["Ni", "16j", 0.25, 0.25, 0.1219], ["Pt", "8i", 0, 0, 0.2415], ["Sb", "4b", 0, 0, 0.5]], "relaxed_in": "r²SCAN", "starting_structure": "a calculated one from the Alexandria database"}, "values": {"plasma_frequency_eV": 4.17, "rms_fermi_velocity_1e5_m_per_s": 2.67, "resistivity_times_mean_free_path_1e-16_ohm_m2": 10.4, "lowest_plasma_frequency_eV": 4.03, "highest_plasma_frequency_eV": 4.41, "resistivity_times_mean_free_path_along_best_axis_1e-16_ohm_m2": 10.1, "resistivity_times_mean_free_path_along_worst_axis_1e-16_ohm_m2": 10.5, "spin_polarisation_of_current_percent": 53}, "ground_state": {"method": "r²SCAN", "program": "dft", "energy_above_hull_meV_per_atom": 79, "magnetic_order": "ferromagnetic", "kind_of_order_is_decided_in_this_method": false}, "notes_on_the_results": {"notes": ["The plasma frequency is 4.41 eV along b, 4.08 along a and 4.03 along c, with a root mean square of 4.17.", "The resistivity times λ is 10.1 × 10⁻¹⁶ Ω m² along a, 10.5 along c and 10.5 along b, with a harmonic mean of 10.4.", "The mean plasma frequency is 3.65 eV for the majority spin and 2.02 eV for the minority spin, which add in squares. In these sums the two spins have 0.22 and 0.99 states per eV and atom, with root-mean-square velocities of 5.51 and 1.42 × 10⁵ m/s. With one relaxation time, the current's spin polarisation is 53%, in favour of the majority spin.", "The remaining notes are on the crystal's structure and ground state.", "The magnetic order is undecided, since the lowest states are too close to rank with confidence."]}, "run_times": {"this_property": ["r²SCAN single point with band energies, 6 runs (8 atoms, 1,080 k-points, spin-polarised): from 22 s (bands at 129 k-points) to 32 s (bands at 320 k-points) on 16 vCPUs (AMD EPYC), summing to 2.9 min.", "BoltzTraP2, band interpolation and Boltzmann transport, 3 runs (8 atoms): from 9 s (18 bands, 129 irreducible k-points) to 15 s (18 bands, 779 irreducible k-points) on 4 vCPUs (AMD EPYC), summing to 36 s.", "Together these used 48 vCPU-minutes."]}}